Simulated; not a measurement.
{"formula": "ScMn6Sn6", "space_group": "P6/mmm", "property": "magnetic moments under pressure", "method": {"name": "r²SCAN, from cells of slightly less and more volume with the shape and atoms relaxed, at 0 K", "program": "dft", "known_error": "In our tests of r²SCAN on three strongly magnetic metals, the net moment's fall with pressure was within 12% of the measured one in two of them, but three times too small in YFe₂, and in 29 crystals whose d ln m/d ln V was 1 or more, another meta-GGA found no magnetic order in half, and typically differed by a factor of two in the rest."}, "notes": ["r²SCAN can give V, Cr or Mn moments that are too large, or that the real metal lacks, and may then make it far too soft. In one test, on ten metals in which a third or more of the atoms were of those elements and had at least 1 μB, three bulk moduli were 24 to 43% below the measured ones, and the rest within 18%.", "The values leave out spin–orbit coupling.", "The remaining notes are on the crystal's structure and ground state.", "r²SCAN can give a metal moments that are too large, or that the real one lacks, and can choose the wrong order.", "r²SCAN's large moments on Mn made several metals' volumes over 5% too large in our tests."], "caution": "The crystal's structure or ground state is in some doubt; see the notes after the results.", "structure": {"cell": {"a": 5.57, "c": 9.061}, "sites": [["Sc", "1a", 0, 0, 0], ["Mn", "6i", 0.5, 0, 0.2466], ["Sn", "2c", "1/3", "2/3", 0], ["Sn", "2d", "1/3", "2/3", 0.5], ["Sn", "2e", 0, 0, 0.3324]], "relaxed_in": "r²SCAN", "starting_structure": "a calculated one from the Materials Project"}, "values": {"log_moment_slope_with_log_volume": 0.99, "hydrostatic_bulk_modulus_GPa": 64.1}, "ground_state": {"method": "r²SCAN", "program": "dft", "energy_above_hull_meV_per_atom": 3, "magnetic_order": "antiferromagnetic", "kind_of_order_is_decided_in_this_method": false}, "notes_on_the_results": {"notes": ["With 2% less and more volume (steps of 0.02 in ln V), and the shape and atoms relaxed, in the same magnetic order, the pressure changes by +1.34 and −1.22 GPa, which is a bulk modulus of 64.1 GPa. Each 1% of volume changes a by 0.39% and c by 0.23%.", "The integral of the spin density's size, which is 1.80 μB per atom, changes by −2.03% when squeezed and by +1.93% when stretched, so d ln m/d ln V is 0.99.", "The remaining notes are on the crystal's structure and ground state.", "The magnetic order is undecided, since the lowest states are too close to rank with confidence.", "In its magnetic order, a distortion strains the crystal by up to 0.7% and shifts atoms by up to 0.03 Å, which is averaged out in the structure that is given."]}, "run_times": {"this_property": ["r²SCAN relaxation in a fixed cell, 7 runs (26 atoms, 200 k-points, spin-polarised): from 76 s (3 steps) to 2.5 min (4 steps) on 16 vCPUs (AMD EPYC), summing to 12 min."]}}